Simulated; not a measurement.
{"formula": "NpOI", "space_group": "P4/nmm", "property": "altermagnetism and spin splitting", "method": {"name": "r²SCAN+rVV10", "program": "dft", "known_error": "Its classing of a given order agreed with a second analysis for all 137 antiferromagnets in our tests, so it is as sure as the calculated order and structure."}, "notes": ["These values belong to the calculated collinear order, which may well not be the real one, and another order would have others.", "In the calculated order, spins are opposed in half of the Np–Np pairs at 3.67 Å and in half at 4.08 Å. The real crystal's pattern can be another.", "The values leave out spin–orbit coupling.", "The remaining notes are on the crystal's structure and ground state.", "A partly filled 5f shell has several states in r²SCAN, and a calculation can end in one that is up to 0.1 eV per atom above the lowest, with another gap and another ranking of the magnetic orders.", "The moments on neptunium are the spins alone, without the orbital moment, which opposes the spin and is usually as large or larger. The real moments on neptunium, and their order, may be quite different, or they may vanish.", "r²SCAN puts the filled 5f levels of neptunium too high and the empty ones too low, so the real gap may be much wider than r²SCAN's, as it was by 1.5 to 2 eV in our tests of three dioxides.", "With spin–orbit coupling a gap in r²SCAN+rVV10 is usually too narrow, so it needn't be nearer the real one than the gap without.", "r²SCAN+rVV10 can choose the wrong magnetic order, or give one to a crystal that really has none."], "caution": "The crystal's structure or ground state is in some doubt; see the notes after the results.", "structure": {"origin_choice": 2, "cell": {"a": 4.08, "c": 8.918}, "sites": [["Np", "2c", 0.25, 0.25, 0.127], ["O", "2a", 0.75, 0.25, 0], ["I", "2c", 0.25, 0.25, 0.6717]], "relaxed_in": "r²SCAN+rVV10", "starting_structure": "a measured one from the Crystallography Open Database"}, "values": {"is_altermagnet": false, "largest_spin_moment_within_a_sphere_μB": 3.34}, "ground_state": {"method": "r²SCAN+rVV10", "program": "dft", "energy_above_hull_meV_per_atom": 0, "magnetic_order": "antiferromagnetic", "kind_of_order_is_decided_in_this_method": false}, "notes_on_the_results": {"notes": ["It isn't an altermagnet, since a translation takes one spin's atoms to the other's, which makes the two spins' bands the same at every k-point. None of the orders that were searched is one.", "The remaining notes are on the crystal's structure and ground state.", "The magnetic order is undecided, since the states that were compared may fill their orbitals differently.", "In rougher runs, whose k-points may differ, another magnetic order has nearly the lowest one's energy, and a gap in r²SCAN+rVV10 that is about 0.3 eV narrower. Relaxing the crystal in its magnetic order failed or led to another order, so its structure is not its own minimum.", "An earlier run with moments ended about 11 meV per atom below the ground state that is given, in a state of the electrons that the final runs didn't find again. So the crystal's energy is probably too high by about that, and the differences between its magnetic orders are in doubt."]}}